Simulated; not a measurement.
{"formula": "Tl4Ni7(PO4)6", "space_group": "Cm", "property": "altermagnetism and spin splitting", "method": {"name": "r²SCAN+U (U = 2.4 eV on Ni)", "program": "dft", "known_error": "Its classing of a given order agreed with a second analysis for all 137 antiferromagnets in our tests, so it is as sure as the calculated order and structure."}, "notes": ["These values belong to the calculated collinear order, which may well not be the real one, and another order would have others.", "The values leave out spin–orbit coupling.", "The remaining notes are on the crystal's structure and ground state.", "In our tests on oxides of divalent Mn or Ni, the gap in r²SCAN with a U was mostly too narrow, by up to 1.8 eV.", "With spin–orbit coupling a gap in r²SCAN+U is usually too narrow, so it needn't be nearer the real one than the gap without.", "r²SCAN+U can choose the wrong magnetic order, or give one to a crystal that really has none."], "caution": "The crystal's structure or ground state is in some doubt; see the notes after the results.", "values": {"is_altermagnet": false, "largest_spin_moment_within_a_sphere_μB": 1.73}, "structure": {"cell": {"a": 10.744, "b": 14.313, "c": 6.699, "beta": 103.48}, "sites": [["Tl", "2a", 0, 0, 0], ["Tl", "2a", 0.3855, 0, 0.0252], ["Tl", "4b", 0.1794, 0.3856, 0.9708], ["Ni", "2a", 0.3015, 0, 0.5042], ["Ni", "4b", 0.1275, 0.1897, 0.6783], ["Ni", "4b", 0.298, 0.3797, 0.4945], ["Ni", "4b", 0.4666, 0.1965, 0.3186], ["P", "2a", 0.6009, 0, 0.4962], ["P", "2a", 0.9956, 0, 0.4927], ["P", "4b", 0.209, 0.1924, 0.23], ["P", "4b", 0.3841, 0.2004, 0.7706], ["O", "2a", 0.1105, 0, 0.4008], ["O", "2a", 0.4946, 0, 0.6082], ["O", "2a", 0.7382, 0, 0.6413], ["O", "2a", 0.8646, 0, 0.3329], ["O", "4b", 0.1015, 0.4094, 0.3664], ["O", "4b", 0.1068, 0.2032, 0.357], ["O", "4b", 0.1494, 0.1831, 0.0022], ["O", "4b", 0.2875, 0.2841, 0.7182], ["O", "4b", 0.295, 0.1141, 0.7026], ["O", "4b", 0.3024, 0.2797, 0.2778], ["O", "4b", 0.3039, 0.1102, 0.3018], ["O", "4b", 0.4469, 0.1924, 0.9975], ["O", "4b", 0.4868, 0.21, 0.6428], ["O", "4b", 0.4905, 0.4109, 0.6248]], "relaxed_in": "r²SCAN+U (U = 2.4 eV on Ni)", "starting_structure": "a measured one from the Crystallography Open Database"}, "ground_state": {"method": "r²SCAN+U", "program": "dft", "energy_above_hull_meV_per_atom": 5, "magnetic_order": "antiferromagnetic"}, "notes_on_the_results": {"notes": ["In the calculated order, spins are parallel out to 3.08 Å, and opposed in all of the Ni3–Ni3 pairs at 3.44 Å and in none of the Ni3–Ni4 pairs at 3.54 Å. An element's sites are numbered as they come in the structure. The real crystal's pattern can be another.", "It isn't an altermagnet, since a translation takes one spin's atoms to the other's, which makes the two spins' bands the same at every k-point. None of the orders that were searched is one.", "The remaining notes are on the crystal's structure and ground state.", "The ground state's band edges weren't searched for again with spin–orbit coupling, so its gap with that may be too wide."]}}